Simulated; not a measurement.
{"property": "core-level binding energies and their shifts (XPS)", "surface": "bare NiSi(010), in the setting Pnma, whose b is the shortest axis", "species": "SiCl2 (silicon dichloride), adsorbed whole. Its Si is bonded to 2 Si of the surface; 1 of its Cl is bonded to 1 Ni of the surface.", "structure_from": "r²SCAN+rVV10 in our DFT code relaxed it, after a search with a learned potential. It's the lowest structure found in which the adsorbate stays whole, but the search also met a lower product of a reaction. In that functional it lies at -3.25 eV from the clean slab and the free adsorbate.", "series": ["Core levels after adsorption of SiCl2 on bare silicides and aluminides, changing the compound"], "slab": "The slab was cut from the bulk crystal, with 5 atomic layers. The lowest 2 are held at the bulk's places. Here its cell has 40 Ni, 41 Si and 2 Cl in all, on 1.13 nm², which makes 0.89 of the added species per nm². This five-layer slab takes a (1×2) distortion of up to 0.5 Å, which is calculated and not a measured one, and an adsorbate can change it. The clean face is metastable, as a rearranged form of a slab of 80 atoms lies about 0.1 eV lower in r²SCAN+rVV10.", "definition": "A binding energy is the energy that takes one electron out of that atom's core shell, with the other electrons relaxed and the nuclei held, as in the main line of an X-ray photoelectron spectrum (XPS). It counts from the Fermi level. For a shift from a gas, the clean face's work function is added. A shift is this line less the other, so that a positive one is a higher binding energy. Its initial-state part is the change in the depth of the shell's Kohn–Sham level without a hole, and its final-state part is the rest, which is negative where the hole is better screened. Satellites, multiplets and vibrations are left out.", "method": "Plane-wave PAW DFT in VASP 6.6.1, in r²SCAN, RPBE and PBEsol, all on that one structure, with a cutoff of 450 eV, real-space projectors, Gaussian smearing of 0.15 eV, a shifted 3×3 mesh, and the Coulomb kernel cut off across the vacuum. The PAW files are Ni, Si_GW and Cl_GW. Each energy is the difference of two self-consistent total energies, with and without the hole (ΔSCF). The hole is spherical and has no spin, and the rest of the core is frozen. The runs have no spin. The electron goes to the Fermi level. Our own classical correction, for a charge and its mirror image with the calculated dipole, takes out the repulsion of the hole's periodic images. Charges are Bader's, from critic2, and count the hole's own. They're only a rough guide to a shift, since a hole makes its atom's basin swell, and the border between two atoms of one element moves easily. So a species' gain of Bader electrons overstates what the hole draws from the slab, most of all where its atom is bonded to the surface. A bond here is a distance within about 0.4 Å of the sum of two covalent radii.", "scale": "The calculation gives only differences, so each functional is made to match one measured line of each element, which no shift depends on: Si 2p3/2 at 107.1 eV in SiH4 gas (our estimate from the 107.3 eV that Ozaki et al., 2016 give for Si 2p, which we take for the doublet's centre); Cl 2p3/2 at 207.39 eV in HCl gas (as given by Beach, 1985); Ni 2p3/2 at 852.8 eV from the Fermi level in NiAl (as given by Hsu et al., 1988).", "known_errors": "Our lab check was on faces of metals, clean and with atoms or small molecules. r²SCAN missed 19 measured shifts of the substrate's own top atoms by 0.07 eV on average, or 20% of their mean size (RPBE by 0.06 eV and PBEsol by 0.06 eV), and by 0.1 at most, and had the right sign in 15 of the 15 of 0.2 eV or more. It missed 34 binding energies by 0.20 eV on average, or 0.05% (RPBE by 0.26 eV and PBEsol by 0.27 eV), and by 0.7 at most. In a change of those from one species or surface to another it missed by 0.29 eV, or 23% of the changes' mean size. That met our own marks. It had no case like this one, with such a species on this sort of substrate, so these values' errors may be larger. The scale of Ni is set in a metallic crystal, and carries over to other materials less well. On such scales r²SCAN's binding energies of gases were off from measurements by -0.1 to +0.1 eV for Sn, -1.2 to -0.3 eV for Ti, -1.1 to -0.3 eV for Cr, +0.3 to +0.4 eV for Fe and +0.2 to +0.9 eV for Co (at most 0.3%), and no other element was tested. A distance between such a line and another element's has that error too, and shifts between like compounds should be surer. On the molecules by which we chose the PAW files, r²SCAN's shifts differed on average from those of all-electron PySCF, whose whole core relaxes, by 0.18 eV for Si (7%; 6 molecules; 0.11 eV in the final-state part alone), 0.09 eV for Cl (3%; 7 molecules; 0.03 eV in the final-state part alone) and 0.08 eV for Ni (8%; 3 molecules; 0.23 eV in the final-state part alone). In tests on Al, Cu or Ru, a line moved by 0.02 eV on average and 0.07 at most with the holes twice as far apart, at the same coverage (6 holes, in PBEsol); by 0.01 eV on average and 0.02 at most with a finer k-mesh (6 holes, in PBEsol); by 0.04 eV on average and 0.14 at most with a cutoff of 600 eV and exact projectors (6 holes, in r²SCAN). At the top of a tall species the holes' distance moved one by 0.11 eV. No thicker slab of a metal was tested. No shift of a surface species from a free molecule was checked against measurements, and such a one also has the error of the face's vacuum level. The lines are for this coverage, and include the field of the species in the other cells. In three PBEsol tests outside metals, a quarter of the coverage moved a line by 0.14 to 0.37 eV, or 14 to 27% of the species' change to the vacuum level. A line also depends on its structure: bonds 0.02 Å shorter moved one molecule's Hf 4f by 0.22 eV.", "substrate": {"about": "Its own lines are of a hole in a supercell of 96 atoms of the bulk crystal, at the slab's calculated lattice. The scales' crystals have lattices of their own, so even a pure metal's line can differ a little from the one that sets its scale.", "binding_energy_eV": {"Ni 2p3/2": {"r²SCAN": 853.74, "RPBE": 853.68, "PBEsol": 853.66}, "Si 2p3/2": {"r²SCAN": 99.57, "RPBE": 99.68, "PBEsol": 99.77}}, "clean_face's_work_function_eV": {"r²SCAN": 4.72, "RPBE": 4.54, "PBEsol": 4.73}, "work_function_with_the_species_in_r²SCAN_eV": 4.94}, "lines": [{"line": "Si 2p3/2", "atom": "Si1", "which_is": "Si in SiCl2, bonded to 2 Cl, and to 2 Si of the surface", "atoms_like_it_with_itself": 1, "bond_lengths_ang": {"Cl": [2.06, 2.15], "surface Si": [2.32, 2.38]}, "height_over_the_clean_face's_outermost_heavy_atom_ang": 1.7, "binding_energy_eV": {"r²SCAN": 100.73, "RPBE": 100.69, "PBEsol": 100.76}, "shifts": [{"from": "the substrate's own line", "eV": {"r²SCAN": 1.16, "RPBE": 1.02, "PBEsol": 0.99}, "initial-state_part_in_r²SCAN_eV": 0.8, "final-state_part_in_r²SCAN_eV": 0.36}, {"from": "free SiCl2's Si bonded to 2 Cl", "eV": {"r²SCAN": -3.78, "RPBE": -3.84, "PBEsol": -3.74}, "initial-state_part_in_r²SCAN_eV": -0.24, "final-state_part_in_r²SCAN_eV": -3.54}], "in_r²SCAN": {"bader_charge_without_and_with_the_hole_e": [1.14, 0.27], "species'_gain_of_bader_electrons_with_the_hole": 1.4, "correction_for_the_hole's_images_already_included_eV": -0.01}}, {"line": "Cl 2p3/2", "atom": "Cl2", "which_is": "Cl in SiCl2, bonded to Si, and to Ni of the surface", "atoms_like_it_with_itself": 1, "bond_lengths_ang": {"Si": [2.15], "surface Ni": [2.47]}, "height_over_the_clean_face's_outermost_heavy_atom_ang": 2.3, "binding_energy_eV": {"r²SCAN": 199.23, "RPBE": 199.22, "PBEsol": 199.23}, "shifts": [{"from": "free SiCl2's Cl bonded to Si", "eV": {"r²SCAN": -2.18, "RPBE": -2.3, "PBEsol": -2.18}, "initial-state_part_in_r²SCAN_eV": 0.37, "final-state_part_in_r²SCAN_eV": -2.55}], "in_r²SCAN": {"bader_charge_without_and_with_the_hole_e": [-0.71, -0.09], "species'_gain_of_bader_electrons_with_the_hole": 0.8, "correction_for_the_hole's_images_already_included_eV": -0.03}}, {"line": "Cl 2p3/2", "atom": "Cl3", "which_is": "Cl in SiCl2, bonded to Si", "atoms_like_it_with_itself": 1, "bond_lengths_ang": {"Si": [2.06]}, "height_over_the_clean_face's_outermost_heavy_atom_ang": 3.4, "binding_energy_eV": {"r²SCAN": 199.17, "RPBE": 199.15, "PBEsol": 199.13}, "shifts": [{"from": "free SiCl2's Cl bonded to Si", "eV": {"r²SCAN": -2.25, "RPBE": -2.37, "PBEsol": -2.28}, "initial-state_part_in_r²SCAN_eV": -0.1, "final-state_part_in_r²SCAN_eV": -2.15}], "in_r²SCAN": {"bader_charge_without_and_with_the_hole_e": [-0.75, -0.07], "species'_gain_of_bader_electrons_with_the_hole": 0.8, "correction_for_the_hole's_images_already_included_eV": -0.09}}, {"line": "Ni 2p3/2", "atom": "Ni4", "which_is": "surface Ni bonded to 4 Si, and to Cl of the species", "atoms_like_it_with_itself": 1, "bond_lengths_ang": {"Si": [2.22, 2.28, 2.32, 2.36], "species Cl": [2.47]}, "height_over_the_clean_face's_outermost_heavy_atom_ang": 0.1, "binding_energy_eV": {"r²SCAN": 852.83, "RPBE": 852.79, "PBEsol": 852.79}, "shifts": [{"from": "the substrate's own line", "eV": {"r²SCAN": -0.91, "RPBE": -0.89, "PBEsol": -0.87}, "initial-state_part_in_r²SCAN_eV": -0.91, "final-state_part_in_r²SCAN_eV": 0.0}], "in_r²SCAN": {"bader_charge_without_and_with_the_hole_e": [-0.37, 0.01], "correction_for_the_hole's_images_already_included_eV": 0.0}}, {"line": "Si 2p3/2", "atom": "Si5", "which_is": "surface Si bonded to 4 Ni and Si, and to Si of the species", "atoms_like_it_with_itself": 2, "bond_lengths_ang": {"Ni": [2.32, 2.37, 2.39, 2.43], "Si": [2.47], "species Si": [2.32]}, "height_over_the_clean_face's_outermost_heavy_atom_ang": 0.1, "binding_energy_eV": {"r²SCAN": 99.04, "RPBE": 99.16, "PBEsol": 99.29}, "shifts": [{"from": "the substrate's own line", "eV": {"r²SCAN": -0.52, "RPBE": -0.51, "PBEsol": -0.48}, "initial-state_part_in_r²SCAN_eV": -0.46, "final-state_part_in_r²SCAN_eV": -0.06}], "in_r²SCAN": {"bader_charge_without_and_with_the_hole_e": [0.28, -0.71], "correction_for_the_hole's_images_already_included_eV": 0.0}}], "agreement_of_the_functionals": {"shifts_whose_sign_they_agree_on": 6, "shifts_whose_sign_they_disagree_on": 0, "their_mean_span": "0.10 eV, or 5% of the shifts' mean size"}, "clean_face's_top_atoms'_binding_energies_in_r²SCAN_eV": ["Si bonded to 4 Ni and Si, 0.0 Å deep: 98.99", "Ni bonded to 4 Si, 0.0 Å deep: 852.90", "Si bonded to 5 Ni, 0.0 Å deep: 99.49", "Ni bonded to 5 Si, 0.1 Å deep: 852.82", "Ni bonded to 6 Si, 1.4 Å deep: 853.49", "Si bonded to 6 Ni and Si, 1.7 Å deep: 99.35", "Ni bonded to 6 Si, 2.0 Å deep: 853.55"], "structure": {"about": "In Å, with z along the outward normal. The atoms with lines are numbered, and the rest of the species and the slab's nearest atoms follow.", "cell_ang": [[10.179, 0.0, 0.0], [0.0, 11.095, 0.0], [0.0, 0.0, 20.0]], "atoms": ["Si1 0.00 0.00 0.00", "Cl2 -1.15 -1.70 0.64", "Cl3 0.70 0.92 1.70", "Ni4 -0.54 -2.74 -1.52", "Si5 1.20 -1.21 -1.58", "Si 0.42 -3.67 -3.29", "Si -1.95 -1.89 -3.10", "Si -1.25 -4.99 -1.67", "Ni 2.06 -3.41 -1.76", "Si -1.30 1.33 -1.49", "Ni 2.14 0.38 -3.09", "Ni -0.39 -0.25 -3.16", "Si 3.05 -1.82 -3.10", "Ni -3.04 -3.48 -1.77", "Si 1.21 -0.77 -4.87", "Ni -0.47 -2.28 -4.92"]}, "run_times": ["the ground state of a slab in VASP, in PBEsol and then RPBE and then r²SCAN (83 atoms): 1,032 s on 16 vCPUs (AMD EPYC).", "a core hole of a slab in VASP, in PBEsol and then RPBE and then r²SCAN, 5 runs (83 atoms): 1,303 to 1,745 s each on 16 vCPUs (AMD EPYC, Intel Xeon)."]}